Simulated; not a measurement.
{"formula": "La2PdGa12", "space_group": "P4/nbm", "property": "Raman spectrum", "method": {"name": "harmonic modes at Γ, from force constants by perturbation theory in r²SCAN", "program": "The DFT code, with our own scripts for the modes and their symmetries", "known_error": "In our tests on 8 metals, half of 23 measured Raman lines were met within 2.1%, but three were 13 to 15% off; none of those crystals had an imaginary mode at Γ."}, "notes": ["The lines' areas aren't calculated.", "A negative frequency is an imaginary one.", "The k-points can move a metal's low modes far: in our tests a denser mesh raised one by half in one metal, and made a large imaginary one real in another."], "caution": "Some of these results are doubtful; see the notes after them.", "structure": {"origin_choice": 2, "cell": {"a": 6.149, "c": 15.528}, "sites": [["La", "4h", 0.75, 0.25, 0.2455], ["Pd", "2c", 0.75, 0.25, 0], ["Ga", "4g", 0.25, 0.25, 0.1815], ["Ga", "4g", 0.25, 0.25, 0.3401], ["Ga", "8m", 0.0002, 0.9998, 0.087], ["Ga", "8m", 0.0575, 0.9425, 0.5733]], "relaxed_in": "r²SCAN", "starting_structure": "a measured one from the Crystallography Open Database"}, "values": {"lines_allowed_by_symmetry": 28, "strongest_line_cm-1": null, "strongest_line_percent_of_area": null, "strongest_line_efficiency_1e-9_per_cm_per_sr": null, "total_efficiency_1e-9_per_cm_per_sr": null, "lines": [{"frequency_cm-1": -28, "symmetry": "Eg", "kinetic_energy_and_motion": "Ga 99%"}, {"frequency_cm-1": -27, "symmetry": "B2g", "kinetic_energy_and_motion": "Ga 100%"}, {"frequency_cm-1": 25, "symmetry": "A1g", "kinetic_energy_and_motion": "Ga 100%"}, {"frequency_cm-1": 48, "symmetry": "Eg", "kinetic_energy_and_motion": "Ga 70%, La 30%"}, {"frequency_cm-1": 63, "symmetry": "Eg", "kinetic_energy_and_motion": "Ga 98%"}, {"frequency_cm-1": 80, "symmetry": "B2g", "kinetic_energy_and_motion": "Pd 39%, La 32%, Ga 29%"}, {"frequency_cm-1": 86, "symmetry": "A1g", "kinetic_energy_and_motion": "La 90%"}, {"frequency_cm-1": 99, "symmetry": "Eg", "kinetic_energy_and_motion": "La 68%, Ga 28%"}, {"frequency_cm-1": 105, "symmetry": "Eg", "kinetic_energy_and_motion": "La 61%, Ga 38%"}, {"frequency_cm-1": 107, "symmetry": "B2g", "kinetic_energy_and_motion": "La 66%, Pd 27%"}, {"frequency_cm-1": 112, "symmetry": "B1g", "kinetic_energy_and_motion": "Ga 100%"}, {"frequency_cm-1": 122, "symmetry": "Eg", "kinetic_energy_and_motion": "Pd 42%, Ga 39%, La 19%"}, {"frequency_cm-1": 122, "symmetry": "B1g", "kinetic_energy_and_motion": "Ga 100%"}, {"frequency_cm-1": 124, "symmetry": "A1g", "kinetic_energy_and_motion": "Ga 92%"}, {"frequency_cm-1": 146, "symmetry": "Eg", "kinetic_energy_and_motion": "Ga 98%"}, {"frequency_cm-1": 148, "symmetry": "A1g", "kinetic_energy_and_motion": "Ga 100%"}, {"frequency_cm-1": 151, "symmetry": "Eg", "kinetic_energy_and_motion": "Ga 100%"}, {"frequency_cm-1": 170, "symmetry": "Eg", "kinetic_energy_and_motion": "Ga 62%, Pd 29%"}, {"frequency_cm-1": 184, "symmetry": "B2g", "kinetic_energy_and_motion": "Ga 100%"}, {"frequency_cm-1": 188, "symmetry": "Eg", "kinetic_energy_and_motion": "Ga 99%"}, {"frequency_cm-1": 194, "symmetry": "Eg", "kinetic_energy_and_motion": "Ga 94%"}, {"frequency_cm-1": 203, "symmetry": "A1g", "kinetic_energy_and_motion": "Ga 99%"}, {"frequency_cm-1": 212, "symmetry": "B2g", "kinetic_energy_and_motion": "Ga 65%, Pd 34%"}, {"frequency_cm-1": 219, "symmetry": "Eg", "kinetic_energy_and_motion": "Ga 75%, Pd 23%"}, {"frequency_cm-1": 226, "symmetry": "B2g", "kinetic_energy_and_motion": "Ga 99%"}, {"frequency_cm-1": 230, "symmetry": "A1g", "kinetic_energy_and_motion": "Ga 99%"}, {"frequency_cm-1": 233, "symmetry": "Eg", "kinetic_energy_and_motion": "Ga 99%"}, {"frequency_cm-1": 248, "symmetry": "A1g", "kinetic_energy_and_motion": "Ga 100%"}], "optical_modes_by_where_symmetry_allows_them": {"Raman": "7A1g + 2B1g + 6B2g + 13Eg", "infrared": "7A2u + 12Eu", "neither Raman nor infrared": "4A1u + 4A2g + 5B1u + 2B2u"}}, "ground_state": {"method": "r²SCAN", "program": "dft", "energy_above_hull_meV_per_atom": 7, "magnetic_order": "none"}, "notes_on_the_results": {"notes": ["In r²SCAN the crystal has no gap, so any laser would be in resonance.", "An imaginary frequency means that in r²SCAN the crystal would distort along that vibration. Moving the atoms along the vibration at 28i cm⁻¹ would lower the space group to P2/c or C2/m, or further, depending on how its components are combined.", "An imaginary mode, A2u at 28i cm⁻¹, isn't Raman-active, and so isn't among the lines.", "Its harmonic spectrum, by frozen waves, has a mode of 32i cm⁻¹ at X, so the crystal may distort at 0 K, and all of this is for the undistorted structure."]}, "run_times": {"this_property": ["r²SCAN DFPT Γ-point phonons with their ground state (30 atoms, 144 k-points): 3.8 h on 16 vCPUs (Intel Xeon)."]}}